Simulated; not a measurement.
{"formula": "BaY2Te4", "space_group": "Pnma", "property": "point defect", "of": {"defect": "interstitial H"}, "method": {"name": "DD-RSH-CAM supercell at one k-point, with the atoms held where r²SCAN+rVV10 left them after a search in PBEsol, and corrected for its size", "program": "VASP 6.6.1, with our DFT code for the band gap and the permittivities, and pydefect 0.10.1 for the correction", "known_error": "Hydrogen's levels were 0.13 eV from measured ones on average in eight semiconductors."}, "notes": ["Charges from +1 to −1 were calculated, in a supercell of 84 atoms whose images lie 13.4 Å apart. There, at one mean-value k-point, away from Γ, VASP relaxed eleven defect structures with PBEsol, and then, with r²SCAN+rVV10, the best at each charge that the defect held. A relaxation stops, often at its first step in the second functional, once it is predicted to gain under 4 meV more in the first or 8 meV in the second, and that gain is counted. One that runs out of steps may have up to 50 meV left. The size correction (after Kumagai and Oba) uses a static permittivity of 14.2 to 15.8 by axis.", "VASP then ran DD-RSH-CAM on four of the defect's structures and on the perfect cell, with the atoms held. Those are the states that were stable in r²SCAN or might become so, and the hybrid hasn't tested any other charge. The valence-band top is the perfect cell's highest level, moved by r²SCAN's step from its k-point to the true top, and the gap of 1.6 eV is DD-RSH-CAM's by our DFT code. These values leave out spin–orbit coupling, which narrows the ground state's gap by 0.20 eV. DD-RSH-CAM's share of exact exchange falls from 100% at short range to 13% at long range, which is the inverse of the crystal's electronic permittivity, and is half way between at 0.4 Å.", "Only its likeliest places were calculated, so a lower one may have been missed. Only the nearest neighbours are listed, so longer bonds may be left out.", "The remaining notes are on the crystal's structure and ground state.", "Without spin–orbit coupling, a narrow gap in r²SCAN+rVV10 of a compound of Sb, Te, Hg or Tl can be too wide as well as too narrow.", "With spin–orbit coupling a gap in r²SCAN+rVV10 is usually too narrow, so it needn't be nearer the real one than the gap without."], "caution": "The crystal's structure or ground state is in some doubt; see the notes after the results.", "values": {"host_band_gap_eV": 1.59, "stable_charges": [1, -1], "transition_levels": [{"charges": "+1/-1", "above_valence_band_eV": 0.86, "below_conduction_band_eV": 0.73}]}, "structure": {"cell": {"a": 13.708, "b": 4.458, "c": 16.193}, "sites": [["Ba", "4c", 0.2385, 0.25, 0.1695], ["Y", "4c", 0.059, 0.25, 0.3906], ["Y", "4c", 0.0815, 0.25, 0.9036], ["Te", "4c", 0.0914, 0.25, 0.5765], ["Te", "4c", 0.2956, 0.25, 0.8387], ["Te", "4c", 0.3723, 0.25, 0.5292], ["Te", "4c", 0.4726, 0.25, 0.284]], "relaxed_in": "r²SCAN+rVV10", "starting_structure": "a measured one from the Crystallography Open Database"}, "ground_state": {"method": "r²SCAN+rVV10", "program": "our DFT code", "energy_above_hull_meV_per_atom": 0, "magnetic_order": "none"}, "notes_on_the_results": {"notes": ["As the Fermi level rises through the gap, the defect's charge goes from +1 to −1. (+1/−1) lies 0.86 eV above the valence-band top and 0.73 eV below the conduction-band bottom. It takes more than one electron at once (negative U), and there the charge 0 lies 0.42 eV higher.", "Counting from the valence-band top, the study from r²SCAN+rVV10's energies, in HSE06's gap of 1.4 eV, has (+1/−1) at 0.70 eV. That puts (+1/−1) 0.71 eV below HSE06's conduction-band bottom.", "At a charge of +1, it has 1 Te at 1.75 Å. At a charge of −1, it has 2 Y at 2.11 Å.", "The remaining notes are on the crystal's structure and ground state.", "The ground state's band edges weren't searched for again with spin–orbit coupling, so its gap with that may be too wide."]}, "run_times": {"this_property": ["Our DFT code, r²SCAN DFPT permittivity and Born charges with their ground state (28 atoms, 24 k-points, further k-points of its own for the field's response): 2.7 min on 16 vCPUs (AMD EPYC).", "Our DFT code, RPA@r²SCAN dielectric matrix at one q-point with its ground state (28 atoms, 2 k-points, 4,128 empty bands, 100 eV screening cutoff): 8.7 min on 16 vCPUs (AMD EPYC).", "Our DFT code, DD-RSH-CAM single point (28 atoms, 6 k-points): 3.1 min on 32 vCPUs (AMD EPYC).", "Our DFT code, DD-RSH-CAM's screened stand-in single point with band energies (28 atoms, 6 k-points, bands at 2 k-points): 2.9 min on 32 vCPUs (AMD EPYC).", "Our DFT code, r²SCAN single point (28 atoms, 12 k-points): 37 s on 4 vCPUs (AMD EPYC).", "Our DFT code, r²SCAN single point (28 atoms, 60 k-points): 29 s on 16 vCPUs (AMD EPYC).", "Our DFT code, r²SCAN single point with band energies, 2 runs (28 atoms, 12 k-points): 16 s (bands at 7 k-points) and 62 s (bands at 76 k-points) on 16 vCPUs (AMD EPYC).", "Our DFT code, HSE06 single point with band energies (28 atoms, 6 k-points, bands at 2 k-points): 6.2 min on 32 vCPUs (Intel Xeon).", "Our DFT code, r²SCAN single point with band energies (28 atoms, 24 k-points, bands at 4 k-points): 62 s on 4 vCPUs (Intel Xeon Platinum 8259CL).", "Our DFT code, r²SCAN DFPT Γ-point phonons, permittivity and Born charges with their ground state (28 atoms, 24 k-points, further k-points of its own for the field's response): 13 s on one H100 GPU.", "pydefect, finite-size charge corrections, 20 runs: 2 to 5 s each on 4 vCPUs (AMD EPYC), summing to 58 s.", "Its runs, timed or not, include those on the perfect crystal, and the semilocal search for the defect's structures."]}}